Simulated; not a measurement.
{"formula": "LaFe3Si2", "space_group": "P6_3/mmc", "property": "orbital make-up of the electronic states", "method": {"name": "r²SCAN, with Löwdin's projections of the states", "program": "our DFT code", "known_error": "In our tests on 61 crystals, our DFT code and VASP agreed within 0.05 eV on a centre and 1 point on a share nine times in ten, but another choice of orbitals often changes a share by 10 to 60% of itself, and typically moves a centre by 0.1 eV, or by 0.3 for an early metal's d and 0.7 for a metal's p."}, "notes": ["Our DFT code projects the states on free atoms' orbitals, made orthogonal by Löwdin's method, and our own script averages over energy, so counts and shares are approximate.", "A shell's centre is the mean energy of the middle 80% of its filled states, over all its element's atoms, and its marks are the means around their 10% and 90% points. Its count includes its share of the bonds, so a formally empty shell has one too.", "Energies are from the Fermi level, and states are counted down to −12 eV, or −17 for La 5d and Si 3p. A shell may have gaps between its marks, so its centre is a mean and needn't be a level. Weight in a distant band can pull a mark far out, and the centre too.", "Densities of states are of both spins, and are converged to about 5%, except beside narrow peaks and in dips. Those at the Fermi level are averaged over about 0.1 eV, so beside a steep edge they take in its tail.", "The rest of the states lies in shells that aren't named, such as most elements' outer s, or in no orbital, as between the atoms. Most metals' empty p shells aren't projected on, so their neighbours' counts and shares take in part of that weight.", "The d shell of La is wide enough to take in part of the neighbours' states, so its weight in the filled states and at the Fermi level can be too high.", "The f shell of La is empty in the free atom, so its count is mixed in from other states, and its weight in the filled states and at the Fermi level depends much on the projection.", "The remaining notes are on the crystal's structure and ground state.", "r²SCAN can give a metal moments that are too large, or that the real one lacks, and can choose the wrong order."], "structure": {"cell": {"a": 3.994, "c": 14.191}, "sites": [["La", "2b", 0, 0, 0.25], ["Fe", "2a", 0, 0, 0], ["Fe", "4f", "1/3", "2/3", 0.0659], ["Si", "4f", "1/3", "2/3", 0.5998]], "relaxed_in": "r²SCAN", "starting_structure": "a calculated one from the Alexandria database"}, "values": {"filled_shells": {"La 5d": {"electrons_per_atom": 2.3, "centre_eV": -2.12, "lower_mark_eV": -6.8, "upper_mark_eV": -0.4}, "La 4f": {"electrons_per_atom": 0.2, "centre_eV": -1.59, "lower_mark_eV": -4.7, "upper_mark_eV": -0.2}, "Fe 3d": {"electrons_per_atom": 6.8, "centre_eV": -2.52, "lower_mark_eV": -4.6, "upper_mark_eV": -0.7}, "Si 3p": {"electrons_per_atom": 3.1, "centre_eV": -3.34, "lower_mark_eV": -6.1, "upper_mark_eV": -1.1}}, "states_at_the_fermi_level_per_eV_per_atom": 0.51, "mean_states_per_eV_per_atom_in_ranges_from_the_fermi_level": {"−1.5 to 0 eV": 0.77, "−0.3 to 0 eV": 0.63, "0 to 0.3 eV": 0.48, "0 to 1.5 eV": 0.61}, "shares_at_the_fermi_level_percent": {"Fe 3d": 59, "La 5d": 16, "Si 3p": 14, "La 4f": 2, "the rest": 9}, "states_at_the_fermi_level_per_eV_per_atom_of_its_element": {"La 5d": 0.49, "La 4f": 0.07, "Fe 3d": 0.59, "Si 3p": 0.21}}, "ground_state": {"method": "r²SCAN", "program": "our DFT code", "energy_above_hull_meV_per_atom": 0, "magnetic_order": "ferromagnetic"}, "notes_on_the_results": {"notes": ["Within 1.5 eV of the Fermi level the density of states, per eV and atom and averaged over about 0.1 eV, is highest (1.28) at −0.85 eV. It stays above half of that from −1.08 to −0.18 eV. Within 1.5 eV of the Fermi level it is lowest (0.33) at +0.85 eV."]}, "run_times": {"this_property": ["Our DFT code, r²SCAN single point with density of states (12 atoms, 300 k-points, 1,805-point k-mesh for the density of states, spin-polarised): 46 s on 16 vCPUs (AMD EPYC)."]}}